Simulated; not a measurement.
{"formula": "CaNi3Sn2", "space_group": "P6_3/mmc", "property": "band gap", "method": {"name": "HSE06, without phonons or spin–orbit coupling", "program": "dft", "known_error": "In our tests HSE06 closed several narrow gaps, of up to 0.3 eV, and an optical one of 0.75 eV. A zero can also be false where the real crystal has a lower symmetry."}, "structure": {"cell": {"a": 4.214, "c": 14.27}, "sites": [["Ca", "2b", 0, 0, 0.25], ["Ni", "2a", 0, 0, 0], ["Ni", "4f", "1/3", "2/3", 0.0721], ["Sn", "4f", "1/3", "2/3", 0.6042]], "relaxed_in": "r²SCAN", "starting_structure": "a calculated one from the Alexandria database"}, "values": {"band_gap_eV": 0.0, "band_gap_with_spin_orbit_eV": null}, "ground_state": {"method": "r²SCAN", "program": "dft", "energy_above_hull_meV_per_atom": 50, "band_gap_eV": 0.0, "band_gap_with_spin_orbit_eV": 0.0, "magnetic_order": "none"}, "notes_on_the_results": {"notes": ["HSE06 with spin–orbit coupling wasn't run, since so plain a metal would have no gap with it either."]}, "run_times": {"this_property": ["HSE06 single point with band energies (12 atoms, 98 k-points, bands at 9 k-points): 1.9 min on 16 vCPUs (Intel Xeon)."]}}